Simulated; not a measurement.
{"formula": "Ag4MnSb2S6", "space_group": "P2_1/c", "property": "Bader charges", "method": {"name": "r²SCAN, with Bader's analysis of the density", "program": "our DFT code", "known_error": "In our tests on over 100 crystals, our DFT code's and VASP's mean charges of an element differed by 0.01 e in the median, and by about 0.3 e at most, in perchlorates, where our DFT code's match a calculation with all the electrons."}, "notes": ["Sites are numbered by element in the order of the structure's list, and are given only where an element's atoms differ by 0.05 e or more.", "A Bader charge is not an oxidation state: in a salt it's usually smaller, and in an alloy it also counts how the atoms share the space.", "Our own script averages the atoms' charges, and gives any maximum of the density on a bond between two like atoms of a non-metal or metalloid to those atoms.", "The values leave out spin–orbit coupling.", "The remaining notes are on the crystal's structure and ground state.", "r²SCAN can choose the wrong magnetic order, or give one to a crystal that really has none."], "caution": "The crystal's structure or ground state is in some doubt; see the notes after the results.", "values": {"mean_charges_e": {"Ag": 0.39, "Mn": 1.3, "Sb": 1.21, "S": -0.88}, "charges_of_unlike_sites_e": {"Ag1": 0.42, "Ag2": 0.35, "S1": -0.91, "S2": -0.86, "S3": -0.86}, "mean_basin_volumes_Å3": {"Ag": 20.2, "Mn": 11.8, "Sb": 22.8, "S": 24.0}}, "structure": {"cell": {"a": 6.667, "b": 8.03, "c": 12.294, "beta": 120.91}, "sites": [["Ag", "4e", 0.2491, 0.2009, 0.3198], ["Ag", "4e", 0.2595, 0.5336, 0.022], ["Mn", "2a", 0, 0, 0], ["Sb", "4e", 0.3436, 0.6548, 0.3116], ["S", "4e", 0.101, 0.592, 0.7236], ["S", "4e", 0.2591, 0.2374, 0.6039], ["S", "4e", 0.3463, 0.6747, 0.514]], "relaxed_in": "r²SCAN", "starting_structure": "a measured one from the Crystallography Open Database"}, "ground_state": {"method": "r²SCAN", "program": "our DFT code", "energy_above_hull_meV_per_atom": 17, "magnetic_order": "antiferromagnetic"}, "notes_on_the_results": {"notes": ["The remaining notes are on the crystal's structure and ground state.", "Without a U, the gap in r²SCAN of a compound with moments on an open d shell can be several times too narrow."]}, "run_times": {"this_property": ["Our DFT code, r²SCAN single point with Bader charges (26 atoms, 72 k-points, spin-polarised): 80 s on 16 vCPUs (AMD EPYC)."]}}